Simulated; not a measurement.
{"formula": "Ag2NiF4", "space_group": "Pbam", "property": "lattice thermal conductivity", "of": {"temperature_K": 300}, "method": {"name": "the phonons' Boltzmann equation with three-phonon, four-phonon and isotope scattering but none by spins, and wave-like tunnelling between branches, on forces from r²SCAN+U", "program": "The DFT code, phono3py 4.13 and FourPhonon 1.3, with our own scripts for the force constants", "known_error": "In our test of r²SCAN near 300 K on 7 crystals with such strongly damped phonons, it was typically a factor of 1.4 from the measured value, and mostly too low. None of those was a metal or a magnet, or held hydrogen."}, "notes": ["The crystal is taken as perfectly ordered, and any mixing of its elements on one kind of site, as in a solid solution, would usually lower the conductivity, and greatly if their masses differ widely.", "The conductivity is a mean over directions, for the perfect lattice as it is at 0 K, whether or not that survives to this temperature.", "The force constants were fitted to the forces in 100 randomly displaced supercells, with Born charges found by perturbation theory with PBEsol+U, on the crystal as relaxed in that, with a U of 6.2 eV on Ni.", "The forces are those of the antiferromagnetic state that was calculated, at 0 K. Heat that the spins carry is left out, and so is their scattering of phonons. That scattering would lower the lattice's part, above all where the spins are disordered. In our test at 300 K, MnF₂, MnO and MnTe, and NiO and Fe₂O₃ with a U, came out at 0.7 to 1.4 times their measured conductivities, but Cr₂O₃ at 3.4 times.", "The strongest bonds set the cubic forces' share, which says little of a loosely held atom.", "The carriers' medians are weighted by the heat that each mode carries, and that of the free path needn't be the product of the other two. These medians follow whichever modes still carry the heat, so more scattering can raise them.", "The carriers' speed along a direction is only its part that way, and the figures that name no direction are of the mean.", "Branches are counted from the lowest at each wavevector.", "The phonons' mesh has 525 wavevectors, and a listed mode's share of the heat is that of all its equivalent wavevectors together. The modes nearest Γ also stand for the longer waves that the mesh misses, so their shares, and those of the lowest frequencies, depend on the mesh. The four-phonon rates are sampled at random, so the lifetime and share of a mode that is scattered mostly that way can be far off.", "Tunnelling between branches is in the conductivity, and is left out of the shares of the heat and of the medians.", "An element's sites are numbered in the order in which the structure lists them.", "The heat capacity and the diffusivity too are the vibrations' alone.", "Wavevectors q are in the reciprocal axes of the conventional cell.", "The remaining notes are on the crystal's structure and ground state.", "In our tests on five chlorides and bromides, the gap in r²SCAN with a U was up to 1.5 eV too narrow. We have tested no fluoride, whose gap may be several eV too narrow.", "r²SCAN+U can choose the wrong magnetic order, or give one to a crystal that really has none."], "caution": "Some of these results are doubtful; see the notes after them.", "values": {"conductivity_W_per_m_K": 1.4, "conductivity_by_axis_W_per_m_K": {"a": 1.2, "b": 0.85, "c": 2.1}, "isotopically_pure_conductivity_W_per_m_K": 1.4, "conductivity_in_100_nm_grains_W_per_m_K": 1.3, "conductivity_by_axis_within_one_100_nm_grain_W_per_m_K": {"a": 1.1, "b": 0.75, "c": 1.9}, "frequency_below_which_heat_is_carried_in_100_nm_grains_cm-1": {"50%": 66, "90%": 297}, "percent_of_heat_by_the_lowest_three_branches_in_100_nm_grains": 39, "lattice_thermal_diffusivity_mm2_per_s": 0.48, "isochoric_heat_capacity_MJ_per_m3_K": 2.89, "heat_carriers": {"median_free_path_nm": 2.5, "median_speed_km_per_s": 1.6, "median_lifetime_ps": 1.7, "percent_of_heat_capacity_that_carries_half_the_heat": 2.9}, "heat_carriers_along_the_best_direction": {"median_speed_km_per_s": 1.5, "median_lifetime_ps": 0.96, "percent_of_heat_capacity_that_carries_half_the_heat": 3.1}, "heat_carriers_along_the_worst_direction": {"median_speed_km_per_s": 1.2, "median_lifetime_ps": 5.4, "percent_of_heat_capacity_that_carries_half_the_heat": 0.27}, "frequency_below_which_heat_is_carried_cm-1": {"50%": 51, "90%": 279}, "percent_of_heat_by_frequency_cm-1": {"0 to 50": 50, "50 to 100": 18, "100 to 150": 10, "150 to 200": 7, "200 to 250": 4, "250 to 300": 3, "300 to 350": 3, "350 to 400": 4, "over 400": 2}, "percent_of_heat_by_branch": {"1": 17, "2": 18, "3": 11, "4": 3, "5": 5, "6": 2, "7 to 42": 45}, "modes_that_carry_the_most_heat": [{"branch": 3, "at": "q = (0, 0, 1/15)", "equivalent_wavevectors": 2, "frequency_cm-1": 28, "speed_km_per_s": 3.5, "lifetime_ps": 16, "percent_of_heat": 3.0}, {"branch": 3, "at": "q = (1/7, 0, 0)", "equivalent_wavevectors": 2, "frequency_cm-1": 39, "speed_km_per_s": 4.9, "lifetime_ps": 7.5, "percent_of_heat": 3.0}, {"branch": 1, "at": "q = (0, 1/5, 0)", "equivalent_wavevectors": 2, "frequency_cm-1": 12, "speed_km_per_s": 1.6, "lifetime_ps": 63, "percent_of_heat": 2.5}, {"branch": 2, "at": "q = (0, 0, 1/15)", "equivalent_wavevectors": 2, "frequency_cm-1": 13, "speed_km_per_s": 1.7, "lifetime_ps": 53, "percent_of_heat": 2.4}, {"branch": 5, "at": "q = (1/7, 1/5, 0)", "equivalent_wavevectors": 4, "frequency_cm-1": 46, "speed_km_per_s": 4.5, "lifetime_ps": 4.4, "percent_of_heat": 2.4}, {"branch": 2, "at": "q = (1/7, 0, 0)", "equivalent_wavevectors": 2, "frequency_cm-1": 14, "speed_km_per_s": 1.8, "lifetime_ps": 37, "percent_of_heat": 2.1}, {"branch": 2, "at": "q = (0, 1/5, 0)", "equivalent_wavevectors": 2, "frequency_cm-1": 13, "speed_km_per_s": 1.8, "lifetime_ps": 34, "percent_of_heat": 1.6}, {"branch": 2, "at": "q = (1/7, 1/5, 1/15)", "equivalent_wavevectors": 8, "frequency_cm-1": 25, "speed_km_per_s": 1.9, "lifetime_ps": 9.5, "percent_of_heat": 1.6}], "heat_capacity_weighted_anharmonic_linewidth_percent_of_frequency": 7.8, "cubic_forces_at_classical_thermal_displacements_percent_of_harmonic": 26, "four_phonon_percent_of_heat_carrying_phonons_scattering": 25, "tunnelling_percent_of_conductivity": 25}, "structure": {"cell": {"a": 6.213, "b": 9.48, "c": 3.064}, "sites": [["Ag", "4g", 0.0433, 0.3444, 0], ["Ni", "2b", 0, 0, 0.5], ["F", "4g", 0.1891, 0.0647, 0], ["F", "4h", 0.1548, 0.8177, 0.5]], "relaxed_in": "r²SCAN+U (U = 2.4 eV on Ni)", "starting_structure": "a calculated one from the Alexandria database"}, "ground_state": {"method": "r²SCAN+U", "program": "dft", "energy_above_hull_meV_per_atom": 0, "magnetic_order": "antiferromagnetic", "kind_of_order_is_decided_in_this_method": false}, "notes_on_the_results": {"notes": ["The conductivity would be 29% higher without four-phonon scattering, and 1% lower in the relaxation-time approximation.", "Our own correction for the longest sound waves, which phono3py's mesh samples poorly, gives 9% of the conductivity.", "The grains' walls are taken to scatter every phonon. The conductivity in grains includes 0.35 W/(m K) of tunnelling, which was calculated again with the walls' scattering added to the modes' widths. The values by axis within one grain include tunnelling.", "Tunnelling isn't calculated again for the mean values without four-phonon scattering and with one isotope of each element, but is held at 0.35 W/(m K).", "By the fitted force constants, the lowest optical mode at Γ is 40 cm⁻¹, moving the atoms mostly along a, with 65% of its kinetic energy on Ag and 35% on F (21% on F2 and 13% on F1); and the lowest mode of the waves that double the cell, at q = (0, 1/2, 0), is 28 cm⁻¹, moving the atoms mostly along c, with 71% of its kinetic energy on Ag, 17% on F and 12% on Ni. Under 40 cm⁻¹ the fit can be off by tens of cm⁻¹, and can hide a weak instability. A mode can be low because its atoms are heavy, so these shares needn't show which atom is held most loosely.", "At 300 K its phonons are strongly damped. Heat then also shifts their frequencies, which is left out, and can change the value by a third or more.", "A separate calculation of its harmonic spectrum, by frozen waves, found no imaginary mode at its own wavevectors.", "The remaining notes are on the crystal's structure and ground state.", "The magnetic order is undecided, since the lowest states are too close to rank with confidence."]}, "run_times": {"this_property": ["Drawing of randomly displaced supercells: 2 s on 4 vCPUs (AMD EPYC).", "r²SCAN+U single point, 104 runs (spin-polarised): from 17 s (42 atoms, 12 k-points) to 67 s (70 atoms, 12 k-points) on 16 vCPUs (AMD EPYC), summing to 67 min.", "PBEsol+U single point, 2 runs (14 atoms, spin-polarised): 15 s (48 k-points) and 36 s (192 k-points) on 4 vCPUs (AMD EPYC).", "PBEsol+U relaxation, 2 runs (14 atoms, spin-polarised): 16 s (216 k-points, 2 steps) and 24 s (120 k-points, 8 steps) on 16 vCPUs (AMD EPYC).", "PBEsol+U single point with band energies, 2 runs (14 atoms, 216 k-points, spin-polarised): 13 s (bands at 19 k-points) and 28 s (bands at 171 k-points) on 16 vCPUs (AMD EPYC).", "PBEsol+U DFPT permittivity and Born charges with their ground state (14 atoms, 120 k-points, further k-points of its own for the field's response, spin-polarised): 80 s on 16 vCPUs (AMD EPYC).", "phono3py and FourPhonon, phonon Boltzmann transport with three-phonon scattering and randomly sampled four-phonon processes, after a fit of force constants to given forces (14 atoms, 525 three-phonon q-points): 3.4 min on 16 vCPUs (AMD EPYC).", "Together these used 20 vCPU-hours."]}}